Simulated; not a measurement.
{"formula": "Sc5Ga2Bi2", "space_group": "Cmce", "property": "Bader charges", "method": {"name": "r²SCAN, with Bader's analysis of the density", "program": "our DFT code", "known_error": "In our tests on over 100 crystals, our DFT code's and VASP's mean charges of an element differed by 0.01 e in the median, and by about 0.3 e at most, in perchlorates, where our DFT code's match a calculation with all the electrons."}, "notes": ["Sites are numbered by element in the order of the structure's list, and are given only where an element's atoms differ by 0.05 e or more.", "A Bader charge is not an oxidation state: in a salt it's usually smaller, and in an alloy it also counts how the atoms share the space.", "Our own script averages the atoms' charges, and gives any maximum of the density on a bond between two like atoms of a non-metal or metalloid to those atoms.", "Electrons between the atoms, as in an electride, count as an atom's unless the density has a maximum there.", "The values leave out spin–orbit coupling."], "caution": "The crystal's structure or ground state is in some doubt; see the notes after the results.", "structure": {"cell": {"a": 14.638, "b": 7.515, "c": 7.524}, "sites": [["Sc", "4a", 0, 0, 0], ["Sc", "16g", 0.1236, 0.1671, 0.3324], ["Ga", "8f", 0, 0.1288, 0.6271], ["Bi", "8d", 0.2073, 0, 0]], "relaxed_in": "r²SCAN", "starting_structure": "a calculated one from the Alexandria database"}, "values": {"mean_charges_e": {"Sc": 1.47, "Ga": -2.0, "Bi": -1.68}, "charges_of_unlike_sites_e": {"Sc1": 1.43, "Sc2": 1.48}, "mean_basin_volumes_Å3": {"Sc": 12.9, "Ga": 30.3, "Bi": 40.8}}, "ground_state": {"method": "r²SCAN", "program": "our DFT code", "energy_above_hull_meV_per_atom": 0, "magnetic_order": "ferromagnetic", "kind_of_order_is_decided_in_this_method": false}, "notes_on_the_results": {"notes": ["The remaining notes are on the crystal's structure and ground state.", "The magnetic order is undecided, since the lowest states are too close to rank with confidence. DFT often gives a metal weak moments that the real one lacks, so this one's may not be real."]}, "run_times": {"this_property": ["Our DFT code, r²SCAN single point with Bader charges (18 atoms, 240 k-points, spin-polarised): 74 s on 16 vCPUs (AMD EPYC)."]}}